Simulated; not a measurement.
{"what": "The passage of one Sn atom through monolayer 1H-TaS₂ with no defect.", "series": ["Metals through monolayer 1H-TaS₂ with no defect (the metal changes)", "Sn through openings in monolayer 1H-TaS₂ (the opening changes)", "Sn through sheets with no defect (the sheet changes)"], "method": "Plane-wave PAW DFT in our DFT code, with a smooth cutoff about 330 eV, Gaussian smearing of 0.1 eV, a dipole correction and a search for lower electronic states at each minimum and top. Structures, and every value that names no other method, are from rev-vdW-DF2 on a shifted 2×2 k-mesh, at its own lattice constant. The values of r²SCAN+rVV10, RPBE are single points at those structures, and not their own minima or saddles. RPBE has no dispersion. In our tests r²SCAN+rVV10 made cells of this sheet magnetic with no guest, which is probably false and makes that method's values noisy. Each value under energies includes the change that rev-vdW-DF2 gave on a shifted 4×4 k-mesh. The periodic cell is neutral, with one guest, and the sheet free-standing, with no substrate, metal film or field. Energies are static, with no zero-point or thermal terms, and with collinear spin and no spin–orbit coupling.", "search": "The learned potential PET-MAD-S 1.6 proposed the structures: it dropped the atom on up to ten spots of each face (or of one, where they're alike) and put it at 16 random places in the sheet, all within 2.5 Å of the cell's middle, and relaxed 9 ways through, of which 3 had their minima relaxed in DFT. The minima and tops given here were then relaxed in rev-vdW-DF2, with every atom free and the cell fixed, the tops by a climbing elastic band. The atom was also dropped on any of the usual sites that those lacked in rev-vdW-DF2 itself. The path is the lowest over all those hops, which may be joined through copies by symmetry. Hops that looked far lower than the highest weren't climbed. No path was tried on which the atom stays behind in place of one of the sheet's, so a lower route may exist. The landings and the path were chosen on the coarser k-mesh. In choosing the deepest minimum, one more within 0.15 eV of the lowest was also compared on the finer one.", "lab_check": "The barriers are unchecked, as we found no measured one for a metal's passage through a known opening. Against related measurements, mostly on supported sheets or bulk crystals, r²SCAN+rVV10 missed two of our marks. Taking a top under the free atom's energy plus 0.3 eV as passable, it gave 4 of 5 reported outcomes (3 of them inferred with DFT's help), but not the only one that was blocked, Au at bilayer silica. For K on graphene it gave a binding 46% (0.46 eV) stronger, and a height just over 7% lower, than those on graphite, against marks of 25% and 7%. It met our marks on 6 bond lengths in graphene's holes (1.2% off on average; 4 are EXAFS fits of N-doped carbon powders) and on adatoms' sites and magnetism (5 of 6 right, but not Co's site).", "known_errors": "The search can miss a lower path or minimum. A second one, with other random starts and twice the effort, moved 5 of 58 random cases' barriers by over 0.1 eV: one down by 0.4 eV (53%), and four up by 8 to 14%. Another learned potential led DFT to a barrier over 0.1 eV lower in 2 of 27 (by 4 to 5%), and to such a deeper minimum in 1 of 28 (by 7% of its binding). Cells about twice as large moved 10 barriers by 0.05 eV on average (1.5% of their mean, but 45% of the smallest), and their binding energies by up to 7%, though the cases that depend most on the k-mesh weren't among them. In 4 cases VASP, on the same structures, differed by up to 0.02 eV in the barrier (at most 8%) and up to 0.13 eV in the binding energy (29% of that one).", "definitions": "A minimum counts if the guest has pulled none of the sheet's atoms from its place, or else only where no other was found. A landing is the lowest such one that an atom dropped from that side relaxed into, which can lie within the sheet, or at which the proposed paths stopped at over 2.1 Å from the middle on that side, if the way from there has the same top. A barrier is the path's top over that landing, so it leaves out the energy to get away again afterwards. The binding energy is the free atom's and the empty sheet's, less that of the deepest minimum that counts, which needn't lie on the path. A height is over the sheet's middle plane, as that lies about the atom. The solid metal is β-Sn.", "empty_sheet": {"cell": "Ta16S32", "unstrained_lattice_constant_A": 3.325, "faces_are_alike": true, "widest_straight_channel_radius_to_the_nuclei_A": 1.92, "cell_moment_muB": {"rev-vdW-DF2": 0.0, "r²SCAN+rVV10": 0.02, "RPBE": 0.05}, "work_function_of_the_upper_face_eV": 6.12}, "free_atom_moment_muB": {"rev-vdW-DF2": 2.0, "r²SCAN+rVV10": 2.0, "RPBE": 2.0}, "energies": {"barrier_from_above_eV": {"rev-vdW-DF2": 5.87, "r²SCAN+rVV10": 6.15, "RPBE": 5.96}, "binding_energy_eV": {"rev-vdW-DF2": 3.88, "r²SCAN+rVV10": 3.54, "RPBE": 3.11}, "top_over_the_free_atom_eV": {"rev-vdW-DF2": 1.99, "r²SCAN+rVV10": 2.61, "RPBE": 2.85}, "deepest_minimum_over_the_solid_metal_eV": {"rev-vdW-DF2": -0.59}, "top_over_the_solid_metal_eV": {"rev-vdW-DF2": 5.28}}, "agreement": {"barrier_from_above": "The 3 functionals span 0.28 eV (5% of rev-vdW-DF2's value), and agree on the sign.", "binding_energy": "The 3 functionals span 0.77 eV (20% of rev-vdW-DF2's value), and agree on the sign.", "top_over_the_free_atom": "The 3 functionals span 0.86 eV (43% of rev-vdW-DF2's value), and agree on the sign."}, "rates": {"about": "log₁₀ of the passages a second of an atom at the upper landing, by Arrhenius's law with an assumed, and not calculated, attempt frequency of 10¹³ per second. It leaves out getting away on the far side, and the atom's leaving by easier ways.", "at_100_C": {"rev-vdW-DF2": -66.3, "r²SCAN+rVV10": -70.1, "RPBE": -67.5, "spread_in_decades": 3.8}, "at_400_C": {"rev-vdW-DF2": -30.9, "r²SCAN+rVV10": -33.0, "RPBE": -31.6, "spread_in_decades": 2.1}}, "landing_from_above": {"height_A": 3.28, "nearest_neighbours_A": {"S": [2.62, 2.62, 2.62], "Ta": [3.3]}, "guest_hirshfeld_moment_muB": 0.0, "guest_bader_charge_e": 1.01, "largest_move_of_a_sheet_atom_A": 0.08, "cell_moment_muB": {"rev-vdW-DF2": 0.0, "r²SCAN+rVV10": 0.26, "RPBE": 0.0}, "work_function_of_the_upper_face_eV": 5.3}, "top_of_the_path": {"height_A": 1.17, "nearest_neighbours_A": {"S": [2.35, 2.59], "Ta": [2.69, 2.94, 3.18]}, "guest_hirshfeld_moment_muB": 0.0, "guest_bader_charge_e": 0.86, "sheet_bonds_opened": ["S–Ta from 2.48 to 4.35 Å", "S–Ta from 2.48 to 4.62 Å", "S–Ta from 2.48 to 3.67 Å"], "sheet_bonds_made": ["S–Ta from 4.15 to 2.40 Å"], "largest_move_of_a_sheet_atom_A": 1.67, "cell_moment_muB": {"rev-vdW-DF2": 0.0, "r²SCAN+rVV10": 0.12, "RPBE": 0.0}, "work_function_of_the_upper_face_eV": 5.6, "energy_of_bending_the_sheet_alone_eV": 5.92}, "path": {"about": "From above to below, in rev-vdW-DF2, without the finer mesh. Energies count from the landing from above, and the images' include the smearing's entropy.", "steps": [{"minimum_eV": 0.0, "height_A": 3.28, "nearest_neighbours_A": {"S": [2.62, 2.62, 2.62], "Ta": [3.3]}}, {"hop": "climbed", "top_eV": 5.91, "images_height_A": [3.28, 3.13, 2.58, 1.17, 0.05, -0.85, -1.49, -2.69, -3.27], "images_eV": [0.0, 2.08, 3.9, 5.91, 5.02, 4.76, 4.2, 2.73, 0.02], "images_cell_moment_muB": [0, 0, 0, 0, 0, 0, 0, 0, 0]}, {"minimum_eV": 0.0, "height_A": -3.28, "nearest_neighbours_A": {"S": [2.62, 2.62, 2.62], "Ta": [3.3]}}], "higher_paths_tops_eV": [6.36, 6.51]}, "structures": {"about": "Cartesian positions in Å, from rev-vdW-DF2, of the guest and of 24 of the sheet's atoms about its way.", "cell": [[13.302, 0.0, 0.0], [-6.651, 11.52, 0.0], [0.0, 0.0, 17.0]], "empty": ["Ta 0.00 1.92 0.00", "S 1.66 0.96 1.57", "S 1.66 0.96 -1.57", "S 0.00 3.84 1.57", "S 0.00 3.84 -1.57", "Ta 1.66 -0.96 0.00", "S 3.32 -1.92 1.56", "S 3.32 -1.92 -1.56", "Ta 3.31 1.92 0.00", "Ta -3.32 -3.83 0.00", "S -1.67 -4.80 1.57", "S -1.67 -4.80 -1.56", "Ta -4.98 -0.96 0.00", "S -3.33 -1.92 1.57", "S -3.33 -1.92 -1.57", "Ta -3.33 1.92 0.00", "S -1.66 0.96 1.57", "S -1.66 0.96 -1.57", "Ta -0.01 -3.83 0.00", "S 1.66 -4.80 1.55", "S 1.66 -4.80 -1.55", "Ta -1.67 -0.96 0.00", "S 0.00 -1.92 1.57", "S 0.00 -1.92 -1.57"], "landing_from_above": ["Sn -1.66 -0.97 3.29", "Ta 0.06 1.91 -0.01", "S 1.68 0.97 1.60", "S 1.67 0.96 -1.59", "S 0.00 3.84 1.54", "S 0.00 3.83 -1.55", "Ta 1.69 -0.90 -0.01", "S 3.33 -1.93 1.55", "S 3.32 -1.93 -1.56", "Ta 3.31 1.90 0.00", "Ta -3.29 -3.89 -0.01", "S -1.66 -4.81 1.60", "S -1.66 -4.80 -1.60", "Ta -5.01 -0.90 0.00", "S -3.37 -1.95 1.56", "S -3.33 -1.93 -1.52", "Ta -3.38 1.91 -0.01", "S -1.66 1.02 1.57", "S -1.66 0.97 -1.53", "Ta -0.03 -3.90 -0.01", "S 1.66 -4.80 1.56", "S 1.66 -4.79 -1.57", "Ta -1.66 -0.95 -0.01", "S 0.05 -1.95 1.56", "S 0.01 -1.93 -1.52"], "top_of_the_path": ["Sn -0.62 -0.76 1.58", "Ta -0.04 2.00 0.11", "S 1.68 1.00 1.69", "S 1.55 0.87 -1.40", "S 0.01 3.91 1.61", "S 0.04 3.75 -1.57", "Ta 1.96 -1.05 0.20", "S 3.70 -1.96 1.57", "S 3.23 -1.93 -1.64", "Ta 3.35 1.89 -0.04", "Ta -3.27 -3.91 0.24", "S -1.58 -4.93 1.72", "S -1.61 -4.69 -1.38", "Ta -5.45 -0.69 -0.99", "S -3.11 -2.34 2.28", "S -3.44 -1.97 -1.30", "Ta -3.30 2.17 -0.17", "S -1.99 1.41 1.88", "S -1.73 0.67 -1.18", "Ta 0.16 -3.96 0.27", "S 1.95 -4.95 1.61", "S 1.65 -4.71 -1.54", "Ta -3.16 -0.70 0.69", "S 0.78 -2.51 2.28", "S -0.07 -1.91 -0.88"]}, "run_times": ["relaxation with rev-vdW-DF2 in our DFT code (3 atoms): 9 s on 8 vCPUs (AMD EPYC).", "starting structures, relaxed by the learned potential PET-MAD-S 1.6 (48 atoms): 29 s on 4 vCPUs (AMD EPYC).", "rev-vdW-DF2 relaxations in our DFT code, with searches for lower electronic states, 7 runs (48 to 49 atoms): 63 to 279 s each on 16 vCPUs (AMD EPYC, Intel Xeon).", "a search for resting places and paths, by the learned potential PET-MAD-S 1.6 (49 atoms): 560 s on 8 vCPUs (Intel Xeon).", "rev-vdW-DF2 climbing elastic band in our DFT code, with a search for lower electronic states at its top, 3 runs (49 atoms): 432 to 552 s each on 16 vCPUs (AMD EPYC).", "single points in our DFT code, with searches for lower electronic states, by rev-vdW-DF2, r²SCAN+rVV10, RPBE, 5 runs (1 to 49 atoms): 150 to 1,260 s each on 16 vCPUs (AMD EPYC, Intel Xeon).", "single points in our DFT code, with searches for lower electronic states, by rev-vdW-DF2 (48 atoms): 178 s on 16 vCPUs (Intel Xeon).", "rev-vdW-DF2 relaxation of the solid metal in our DFT code (2 atoms): 22 s on 8 vCPUs (AMD EPYC)."]}